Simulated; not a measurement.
{"formula": "Ca4RhAu3", "space_group": "R-3m", "property": "optical response and colour of a metal", "method": {"name": "r²SCAN", "program": "dft", "known_error": "In our tests on 21 metals, its reflectance near 633 nm missed the measured one by 4 percentage points in the median, but by 19 to 28 in copper, TiN and AuAl₂, and in an earlier test by 38 in VN."}, "notes": ["The spectrum is that of independent particles, without local fields or spin–orbit coupling. The free electrons' damping isn't calculated, but taken as 0.1 eV. The transitions between bands are smeared by 0.1 eV, and their lifetimes, which would smooth peaks and dips, are left out.", "A reflectance is a flat surface's at normal incidence, and the colour is that of its mirror reflection in daylight. They and ε are means over polarisations. The film is free-standing and has that mean ε, and the sunlight is AM1.5G. The sphere is far smaller than the wavelength, and a value for a range is a mean over photon energy.", "r²SCAN puts the filled d bands of Au too high, so any transitions from them begin too low, in a true metal by some tenths of an eV.", "The lowest plasmon is taken as the first energy at which ε₁ rises through zero with an ε₂ under 2, or under 5 if that zero is sharp. The strongest peak of energy loss can lie far higher. Over 8 eV ε₁ often grazes zero, so the plasmon can be many eV wide, and another zero could have counted. Its energy hasn't been tested against measurement."], "structure": {"cell": {"a": 5.027, "c": 24.657}, "sites": [["Ca", "6c", 0, 0, 0.1217], ["Ca", "6c", 0, 0, 0.3724], ["Rh", "3a", 0, 0, 0], ["Au", "3b", 0, 0, 0.5], ["Au", "6c", 0, 0, 0.2514]], "relaxed_in": "r²SCAN", "starting_structure": "a calculated one from the Alexandria database"}, "values": {"unscreened_plasma_energy_of_free_electrons_eV": 5.61, "least_unscreened_plasma_energy_over_polarisations_eV": 5.49, "polarisation_of_plasmon_and_onset": "none, as they are those of the mean ε", "lowest_plasmon_eV": 10.83, "interband_onset_eV": null, "reflectance_percent": {"450 nm": 61, "550 nm": 70, "633 nm": 72, "650 nm": 71}, "permittivity_at_633_nm": {"ε1": -13, "ε2": 12}, "interband_ε2": {"0.5 eV": 15, "0.75 eV": 13, "1 eV": 21, "1.25 eV": 34, "1.5 eV": 22, "2 eV": 11, "3 eV": 3.2, "5 eV": 5.2}, "plasmonic_quality_−ε1/ε2_at_633_nm": 1.1, "colour_CIELAB": {"L*": 87, "a*": -2, "b*": 8, "C*": 8}, "sunlight_absorbed_by_an_opaque_piece_percent": 32, "daylight_through_a_10_nm_film_percent": 40, "width_of_hyperbolic_range_eV": 0.0, "absorption_of_a_small_sphere_in_water_um2_per_um3": {"400 to 700 nm": 41, "700 to 1350 nm": 4.9}, "mean_interband_ε2_from_800_to_2500_nm": 22}, "ground_state": {"method": "r²SCAN", "program": "dft", "energy_above_hull_meV_per_atom": 47, "magnetic_order": "none"}, "notes_on_the_results": {"notes": ["The free electrons' plasma energy is 5.61 eV (5.7 across c and 5.5 along c). The mean ε₁ first rises through zero at 3.66 eV, but with an ε₂ of 4.0 that is too damped to count as a plasmon. With such a loss a zero counts only if its width is under a fifth of its energy, and this one's width is 2.77 eV. The lowest zero that is sharp, or has little loss, is the plasmon at 10.83 eV.", "Up to 8 eV, the mean ε₂ of the transitions between bands has local peaks of 34 at 1.2 eV and 6.0 at 5.2 eV. It is already over 1 at 0.3 eV, the lowest energy that is looked at, so no onset is given. A clear window, in which it stays under 1 just above the plasmon, is looked for only where the plasmon lies under 5 eV.", "Between 0.5 and 5 eV, a small sphere of it in water absorbs with its most prominent peak at 2.97 eV, where its cross-section for each volume is 91 μm² per μm³ and ε is −3.1 + 3.3i for the polarisation that absorbs most. The sphere's plasmon needs ε₁ near −3.5 and a small ε₂.", "From 6.95 eV to 7.16 eV, ε₁ is negative for one polarisation and positive for another, and that is the widest of several such stretches. But to count as hyperbolic it has to be larger in size than ε₂ in both, and no such range is 0.05 eV wide. Within that stretch it comes nearest at 7.08 eV, where ε is −0.08 + 3.2i across c and 0.34 + 3.0i along c."]}, "run_times": {"this_property": ["r²SCAN single point with independent-particle optics (8 atoms, 392 k-points, 135 bands, k·p interpolation between the k-points): 66 s on 4 vCPUs (AMD EPYC)."]}}